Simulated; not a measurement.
{"formula": "Ag2In2Se3S", "space_group": "C2", "property": "phonon spectrum", "method": {"name": "harmonic phonons by finite displacements in r²SCAN+rVV10", "program": "The DFT code for the forces and phonopy 4.13 for the dynamical matrices, with our own scripts for the force constants, their interpolation and the sums", "known_error": "In our tests of r²SCAN on insulators without moments, the highest optical frequency at Γ, without any longitudinal shift, was typically 1.3% from the measured one (91 crystals) and the entropy at 298 K 1.2% (62), with nine in ten within about 6 and 4%, but one soft polar mode was 30% too low. Those tests had phonopy's usual interpolation, and not this one, which hasn't been tested against measurement. It's least sure for the softest sound waves, which it can make too stiff or too soft, and so for the displacements, above all in layers, chains or molecules."}, "notes": ["The force constants are from frozen waves at 6 distinct wavevectors, on a superlattice that is at least 11 Å across. One further wave was calculated apart, and the interpolation doesn't use it.", "The LO–TO splitting is from Born charges and ε∞ found by perturbation theory with r²SCAN.", "The optical frequencies at Γ are without the shift of the longitudinal modes.", "The sums over the modes are given whether or not the crystal survives to each temperature, and leave out anharmonicity and thermal expansion.", "An instability between the calculated wavevectors could be missed, as could a weak one to a uniform strain.", "The Debye temperature is that of a Debye spectrum with the same mean frequency, and can lie far from the usual one, which rests on the sound waves.", "Wavevectors q are in the reciprocal axes of the conventional cell.", "The remaining notes are on the crystal's structure and ground state.", "r²SCAN+rVV10 puts Cu's and Ag's filled d levels too high, so such a compound's gap is typically 0.6 to 1.1 eV too narrow, and can close."], "structure": {"cell": {"a": 13.032, "b": 6.131, "c": 5.966, "beta": 117.44}, "sites": [["Ag", "4c", 0.1118, 0, 0.8065], ["In", "4c", 0.1266, 0.5084, 0.3721], ["Se", "2a", 0, 0.7637, 0], ["Se", "4c", 0.2403, 0.2386, 0.2365], ["S", "2b", 0, 0.292, 0.5]], "relaxed_in": "r²SCAN+rVV10", "starting_structure": "a calculated one, made by putting other elements into a structure from the Materials Project or the Crystallography Open Database and relaxing it with the learned potential PET-OMat"}, "values": {"has_imaginary_modes": false, "highest_frequency_cm-1": 330, "optical_frequencies_at_gamma_cm-1": [25, 30, 46, 51, 63, 64, 98, 112, 131, 144, 156, 159, 177, 194, 197, 206, 212, 215, 226, 292, 312], "highest_longitudinal_frequency_at_gamma_cm-1": 330, "frequencies_at_zone_boundary_cm-1": {"q = (1/2, 1/2, 0)": [22, 32, 36, 40, 45, 53, 56, 62, 86, 92, 104, 120, 146, 153, 158, 183, 184, 208, 210, 212, 221, 231, 297, 316], "q = (1/2, 1/2, 1/2)": [23, 27, 30, 33, 38, 40, 55, 58, 88, 96, 109, 124, 147, 153, 157, 180, 189, 207, 212, 214, 216, 225, 292, 315], "q = (1, 0, 1/2)": [23, 31, 32, 44, 48, 50, 54, 61, 89, 94, 104, 118, 150, 150, 160, 168, 201, 206, 209, 210, 218, 228, 294, 323], "q = (1, 0, 0)": [25, 28, 29, 42, 42, 44, 44, 48, 87, 90, 103, 126, 147, 152, 161, 180, 194, 210, 213, 215, 221, 222, 293, 320], "q = (0, 0, 1/2)": [28, 28, 34, 36, 49, 52, 62, 62, 79, 92, 102, 123, 144, 155, 161, 176, 187, 207, 213, 214, 219, 231, 294, 316]}, "dispersion_cm-1": {"(ζ, 0, 0)": {"ζ = 0": [0, 0, 0, 25, 30, 46, 51, 64, 64, 98, 112, 131, 152, 156, 159, 177, 195, 203, 206, 215, 222, 227, 292, 322], "ζ = 1/4": [12, 13, 17, 30, 32, 45, 50, 60, 64, 99, 111, 130, 152, 155, 159, 177, 195, 203, 208, 215, 222, 226, 292, 321], "ζ = 1/2*": [19, 21, 26, 31, 40, 47, 51, 55, 60, 101, 109, 128, 151, 152, 160, 178, 194, 206, 210, 214, 221, 225, 292, 321], "ζ = 3/4*": [23, 26, 31, 36, 39, 44, 50, 53, 71, 101, 103, 127, 148, 152, 161, 180, 194, 209, 213, 214, 221, 223, 293, 320], "ζ = 1": [25, 28, 29, 42, 42, 44, 44, 48, 87, 90, 103, 126, 147, 152, 161, 180, 194, 210, 213, 215, 221, 222, 293, 320]}, "(0, ζ, 0)": {"ζ = 0": [0, 0, 0, 26, 30, 45, 51, 63, 64, 98, 113, 132, 144, 159, 159, 177, 194, 197, 210, 212, 226, 228, 299, 312], "ζ = 1/4*": [21, 22, 25, 35, 44, 46, 54, 61, 62, 97, 108, 129, 146, 156, 158, 179, 189, 203, 210, 211, 226, 227, 299, 312], "ζ = 1/2*": [27, 29, 34, 37, 49, 51, 55, 60, 84, 93, 105, 120, 145, 155, 157, 182, 185, 208, 210, 210, 222, 229, 298, 315], "ζ = 3/4*": [27, 31, 34, 39, 42, 48, 49, 55, 89, 94, 104, 122, 145, 155, 158, 180, 192, 210, 210, 214, 219, 226, 295, 318], "ζ = 1": [25, 28, 29, 42, 42, 44, 44, 48, 87, 90, 103, 126, 147, 152, 161, 180, 194, 210, 213, 215, 221, 222, 293, 320]}, "(0, 0, ζ)": {"ζ = 0": [0, 0, 0, 25, 30, 45, 51, 63, 64, 100, 112, 131, 144, 156, 159, 177, 194, 206, 210, 215, 225, 226, 292, 314], "ζ = 1/8*": [11, 15, 17, 30, 33, 45, 52, 63, 64, 100, 110, 130, 145, 156, 159, 176, 194, 207, 211, 214, 225, 226, 292, 314], "ζ = 1/4*": [20, 25, 28, 31, 43, 51, 54, 61, 64, 99, 106, 128, 144, 156, 160, 176, 191, 207, 212, 213, 223, 228, 293, 315], "ζ = 3/8*": [26, 30, 32, 35, 46, 53, 62, 63, 71, 96, 103, 124, 144, 155, 160, 176, 188, 207, 212, 214, 220, 230, 294, 316], "ζ = 1/2": [28, 28, 34, 36, 49, 52, 62, 62, 79, 92, 102, 123, 144, 155, 161, 176, 187, 207, 213, 214, 219, 231, 294, 316]}}, "density_of_states": {"bin_width_cm-1": 20, "percent_of_modes": [1, 16, 15, 3, 6, 5, 4, 12, 4, 5, 15, 5, 0, 0, 4, 3, 1]}, "mean_frequency_cm-1": 135, "mean_frequency_by_element_cm-1": {"Ag": 71, "In": 123, "Se": 148, "S": 250}, "debye_temperature_of_the_mean_frequency_K": 259, "widest_gap_cm-1": 61, "branch_groups": [{"branches": 12, "range_cm-1": [0, 131], "kinetic_energy_percent": {"Ag": 42, "In": 32, "Se": 23}}, {"branches": 3, "range_cm-1": [144, 161], "kinetic_energy_percent": {"Se": 73, "Ag": 23}}, {"branches": 7, "range_cm-1": [168, 231], "kinetic_energy_percent": {"Se": 57, "In": 27, "S": 12}}, {"branches": 1, "range_cm-1": [292, 299], "kinetic_energy_percent": {"S": 87}}, {"branches": 1, "range_cm-1": [312, 330], "kinetic_energy_percent": {"S": 88, "In": 11}}], "zero_point_energy_meV_per_atom": 25.1, "vibrational_free_energy_meV_per_atom": {"50 K": 23, "100 K": 16, "200 K": -12, "298 K": -51, "600 K": -215, "1000 K": -491}, "vibrational_entropy_J_per_K_mol_atoms": {"50 K": 9.3, "100 K": 19.3, "200 K": 33.5, "298 K": 42.8, "600 K": 59.8, "1000 K": 72.4}, "isochoric_heat_capacity_J_per_K_mol_atoms": {"50 K": 11.0, "100 K": 17.8, "200 K": 22.5, "298 K": 23.8, "600 K": 24.6, "1000 K": 24.8}, "isochoric_specific_heat_at_298_K_J_per_g_K": 0.266, "mean_on_site_force_constant_N_per_m": {"Ag": 50, "In": 143, "Se": 120, "S": 131}, "rms_displacement_along_one_axis_at_298_K_Å": {"Ag": 0.204, "In": 0.134, "Se": 0.139, "S": 0.144}, "rms_displacement_along_one_axis_at_0_K_Å": {"Ag": 0.058, "In": 0.044, "Se": 0.047, "S": 0.056}, "rms_displacement_by_axis_at_298_K_Å": {"Ag": {"a": 0.2, "b": 0.184, "c": 0.213}, "In": {"a": 0.131, "b": 0.134, "c": 0.138}, "Se": {"a": 0.148, "b": 0.135, "c": 0.134}, "S": {"a": 0.126, "b": 0.143, "c": 0.142}}}, "ground_state": {"method": "r²SCAN+rVV10", "program": "dft", "energy_above_hull_meV_per_atom": 2, "magnetic_order": "none"}, "notes_on_the_results": {"notes": ["For the interpolation, each force constant, apart from the dipoles' part, which is summed by Ewald's method, is shared among its pair's periodic images, with weights that fall as the seventh power of their distance, and the shares are then adjusted to meet Born and Huang's conditions of rotational invariance and zero stress. That leaves the modes at the superlattice's own wavevectors as they were calculated.", "Calculated apart, the lowest mode is 12 cm⁻¹ at q = (1/4, 0, 0), where the interpolation gives 11.", "The zone's boundary is listed only where a wave doubles the cell. The softest mode there has 61% of its kinetic energy on Ag, 23% on Se and 14% on In. Ag moves furthest.", "The dispersion's lines are in the reciprocal axes of the conventional cell, and run from Γ up to the wave that doubles the primitive cell. A point with * is interpolated, which is least sure for the lowest branches, and can make a real mode imaginary, or an imaginary one real. At ζ = 0 the longitudinal modes have their shift for that direction."]}, "run_times": {"this_property": ["r²SCAN+rVV10 single point, 127 runs: from 14 s (8 atoms, 256 k-points) to 5.3 min (64 atoms, 49 k-points) on 16 vCPUs (AMD EPYC), summing to 1.9 h.", "r²SCAN DFPT permittivity and Born charges with their ground state (8 atoms, 200 k-points, further k-points of its own for the field's response): 90 s on 16 vCPUs (AMD EPYC).", "phonopy, phonon spectrum and thermal properties from given force constants (8 atoms): 3 s on 4 vCPUs (AMD EPYC).", "phonopy, phonon spectrum and thermal properties from given force constants (8 atoms): 11 s on 1 vCPU (Intel Xeon).", "phonopy, phonon density of states from given force constants (8 atoms): 5 s on 1 vCPU (Intel Xeon).", "phonopy, phonon dispersion from given force constants (8 atoms): 1 s on 1 vCPU (Intel Xeon).", "Together these used 31 vCPU-hours."]}}